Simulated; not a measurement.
{"formula": "TiO2", "space_group": "Pbcn", "property": "relaxed structure and formation energy", "method": {"name": "r²SCAN", "program": "dft", "known_error": "On oxides and halides in our tests, it missed measured formation enthalpies by 0.07 eV per atom and volumes by 1% on average. Its competing phases and elements may have used any of our builds. Put on one zero, their energies agreed within 0.13 meV per atom in nine of ten, but about one magnetic run in fifty ended in another state."}, "notes": ["A learned potential took the relaxation's first steps, and DFT finished it. No distortion of lower symmetry was looked for, except any that an order of spins or orbitals brings, so the crystal may be unstable against one.", "The hull is built from a list of measured and predicted phases of these elements, in the same method. Most of those were relaxed by a learned potential and then loosely by DFT, which in a few left the potential's cell as it was.", "In our tests the cohesive energies of 22 transition metals missed by 0.4 eV per atom on average, and a compound carries its elements' errors in proportion.", "A label such as Ti1 counts that element's sites, in the structure's order.", "A crystal with this formula and space group has been made, but this one began from another, predicted structure, and needn't have the same arrangement of atoms.", "The formation energy is relative to ω-Ti (lower in r²SCAN than its usual form) and O₂ molecules.", "The gap in r²SCAN is typically 20 to 30% too narrow, by our tests."], "values": {"formation_energy_eV_per_atom": -3.31, "energy_above_hull_meV_per_atom": 16, "cohesive_energy_eV_per_atom": 6.77, "band_gap_eV": 2.53, "gap_is_direct": true, "least_direct_gap_eV": 2.53, "density_g_per_cm3": 4.28, "volume_Å3_per_atom": 10.34, "magnetic_order": "none", "dimensions_of_bonding": 3, "is_polar": false, "nearest_neighbours_Å": {"Ti–O": 1.86}, "neighbours": {"Ti1": "6 O (2 at 1.86, 2 at 1.96 and 2 at 2.09 Å) [TiO₆ octahedron, uneven bonds, angles 77 to 106°]", "Ti2": "6 O at 1.94 to 1.99 Å [TiO₆ octahedron, angles 81 to 98°]", "O1": "3 Ti (1 at 1.94, 1 at 1.95 and 1 at 1.99 Å)", "O2": "3 Ti (1 at 1.95, 1 at 1.96 and 1 at 1.98 Å)", "O3": "3 Ti (1 at 1.86, 1 at 1.95 and 1 at 2.09 Å)"}, "shortest_distances_of_other_pairs_Å": {"Ti–Ti": 2.94}, "lowest_mixture_of_other_formulas": [{"formula": "Ti9O17", "space_group": "P-1", "share_of_atoms": 0.963, "formation_energy_eV_per_atom": -3.296, "structure_is_from": "the Materials Project"}, {"formula": "O2", "space_group": "C2/m", "share_of_atoms": 0.037, "formation_energy_eV_per_atom": -0.028, "structure_is_from": "the Materials Project"}], "energy_above_that_mixture_meV_per_atom": -135}, "measured": ["Measured on TiO2 (phase not stated): band gap 3.05 eV (at T above 800 K).", "Measured on TiO2 (anatase, I41/amd): band gap 3.2 eV (bulk).", "Measured on TiO2 (tetragonal): band gap 3.1 eV.", "Measured on TiO2 (phase not stated): cohesive energy 6.29 eV per atom.", "Measured on TiO2 (phase not stated): cohesive energy 6.45 eV per atom (heats of formation).", "Measured on TiO2 (rutile, P42/mnm): cohesive energy 6.6 eV per atom.", "Measured on TiO2 (phase not stated): density 4.17 g/cm³.", "Measured on TiO2 (phase not stated): density 4.23 g/cm³ (fully dense).", "Measured on TiO2 (rutile, P42/mnm): density 4260 kg/m³ (298 K).", "Measured on TiO2 (phase not stated): formation enthalpy -3.264 eV/atom (298 K).", "Measured on TiO2 (P42/mnm): formation enthalpy -943.9 kJ/mol (298 K, CODATA review of thermochemical data).", "Measured on TiO2 (phase not stated): formation enthalpy -939.7 kJ/mol (298.15 K).", "Measured on TiO2 (anatase, I41/amd): smallest direct gap 3.5 eV.", "Measured on TiO2 (P42/mnm): volume 10.41 Å³/atom (diffraction).", "Measured on TiO2 (P42/mnm): volume 10.39 Å³/atom (diffraction).", "Measured on TiO2 (P42/mnm): volume 10.39 Å³/atom (300 K, diffraction)."], "structure": {"cell": {"a": 4.543, "b": 5.512, "c": 14.862}, "sites": [["Ti", "4c", 0, 0.039, 0.25], ["Ti", "8d", -0.0001, 0.3581, 0.0839], ["O", "8d", 0.2073, 0.3687, 0.5299], ["O", "8d", 0.2147, 0.0887, 0.3626], ["O", "8d", 0.2258, 0.3355, 0.1955]], "relaxed_in": "r²SCAN", "before_relaxation": {"source": "a calculated one from the Materials Project", "space_group": "Pbcn", "cell": {"a": 4.544, "b": 5.518, "c": 14.896}, "sites": [["Ti", "4c", 0, 0.0404, 0.25], ["Ti", "8d", 0.0003, 0.3578, 0.084], ["O", "8d", 0.2086, 0.3695, 0.5299], ["O", "8d", 0.215, 0.0878, 0.3626], ["O", "8d", 0.2256, 0.3343, 0.1956]]}}, "notes_on_the_results": {"notes": ["Through its 6 O, each Ti shares edges with 2 Ti, and corners with 8 Ti (Ti–O–Ti 125 to 133°).", "The crystal lies 16 meV per atom above another structure of this formula, a measured one (COD 7206075) in space group I4_1/amd. That structure has a formation energy of −3.326 eV per atom and 11.4 Å³ per atom, and is listed with 6 atoms in its primitive cell. On its own mesh of k-points, that structure's gap is 2.5 eV in r²SCAN.", "Another structure of this formula, a measured one (COD 9001681) in space group P4_2/mnm, lies 2 meV per atom below the crystal, which counts as a tie, and has nearly the same volume.", "This formula's usual form at room temperature is the measured one in space group P4_2/mnm, though that isn't the lowest in this calculation.", "No moments survive from a start with parallel spins.", "The band gap is direct, at Γ."]}, "run_times": {"relaxation_and_ground_state": ["The learned potential PET-MAD, first guess at the structure, which DFT may not use (36 atoms): 13 s on 4 vCPUs (AMD EPYC).", "r²SCAN single point (36 atoms, 24 k-points, spin-polarised): 34 s on 4 vCPUs (AMD EPYC).", "r²SCAN single point (36 atoms, 112 k-points): 13 s on 16 vCPUs (AMD EPYC).", "r²SCAN relaxation (36 atoms, 24 k-points, 6 steps): 14 s on 16 vCPUs (AMD EPYC).", "r²SCAN single point with band energies (36 atoms, 24 k-points, bands at 57 k-points): 15 s on 16 vCPUs (AMD EPYC).", "r²SCAN single point with band energies (36 atoms, 24 k-points, bands at 4 k-points): 15 s on 4 vCPUs (Intel Xeon).", "Together these used 15 vCPU-minutes."]}}